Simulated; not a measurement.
{"formula": "Y2Ir4GeSi3", "space_group": "P-4m2", "property": "electric field gradients and quadrupole couplings", "method": {"name": "r²SCAN", "program": "dft", "known_error": "These runs use's own PAW data, which differ from the ground state's."}, "notes": ["The gradients are for atoms at rest. Vzz is the tensor's principal value of largest size. A coupling is the size of eQVzz/h, for the isotope's tabulated quadrupole moment Q (Stone, IAEA, INDC(NDS)-0833, 2021). A site's number counts its element's sites in the structure's order.", "Spin–orbit coupling is left out, which can move the gradients at and beside Ir. In our tests it moved some heavy elements' by next to nothing, and Bi's in Bi₂Se₃ by over half."], "caution": "Some of these results are doubtful; see the notes after them.", "structure": {"cell": {"a": 4.13, "c": 9.867}, "sites": [["Y", "2g", 0, 0.5, 0.2523], ["Ir", "1a", 0, 0, 0], ["Ir", "1b", 0.5, 0.5, 0], ["Ir", "2g", 0, 0.5, 0.6331], ["Ge", "1c", 0.5, 0.5, 0.5], ["Si", "1d", 0, 0, 0.5], ["Si", "2g", 0, 0.5, 0.871]], "relaxed_in": "r²SCAN", "starting_structure": "a calculated one from the Alexandria database"}, "values": {"sites": {"Y": {"Vzz_1e21_V_per_m2": 4.14, "asymmetry": 0.16}, "Ir1": {"Vzz_1e21_V_per_m2": 10.7, "asymmetry": 0.0, "Vzz_axis": "along c", "isotope": "191Ir", "quadrupole_coupling_size_MHz": 211, "highest_NQR_line_MHz": 106}, "Ir2": {"Vzz_1e21_V_per_m2": 11.4, "asymmetry": 0.0, "Vzz_axis": "along c", "isotope": "191Ir", "quadrupole_coupling_size_MHz": 226, "highest_NQR_line_MHz": 113}, "Ir3": {"Vzz_1e21_V_per_m2": -3.7, "asymmetry": 0.69, "Vzz_axis": "along c (towards a neighbouring Si)", "isotope": "191Ir", "quadrupole_coupling_size_MHz": 72.9, "highest_NQR_line_MHz": 39.2}, "Ge": {"Vzz_1e21_V_per_m2": -4.52, "asymmetry": 0.0, "isotope": "73Ge", "quadrupole_coupling_size_MHz": 21.4, "highest_NQR_line_MHz": 3.57}, "Si1": {"Vzz_1e21_V_per_m2": -1.78, "asymmetry": 0.0}, "Si2": {"Vzz_1e21_V_per_m2": -2.41, "asymmetry": 0.02}}}, "ground_state": {"method": "r²SCAN", "program": "dft", "energy_above_hull_meV_per_atom": 21, "magnetic_order": "none"}, "notes_on_the_results": {"notes": ["At Ir3, a coarser mesh of k-points changes the gradient by 7%.", "By Löwdin's projections in the DFT code, Ir1's d orbitals hold 8.11 electrons, and dxy + dx²−y² − (dxz + dyz)/2 − dz² is −0.21, with z along the axis of Vzz; Ir2's d orbitals hold 8.11 electrons, and dxy + dx²−y² − (dxz + dyz)/2 − dz² is −0.21, with z along the axis of Vzz; Ir3's d orbitals hold 8.16 electrons, and dxy + dx²−y² − (dxz + dyz)/2 − dz² is −0.02, with z along the axis of Vzz. These counts move charge from anions to cations, so they compare only between sites with like neighbours, and to about 0.03 electron. A positive imbalance makes Vzz more positive, but uneven p orbitals, which aren't counted, often outweigh it.", "The gradient at Ir1, Ir2 and Ir3 is less sure than the known error says.", "At Y, Ge, Si1 and Si2, a coarser mesh of k-points may change the gradient by up to a quarter, or by 0.04 × 10²¹ V/m² where it is small."]}, "run_times": {"this_property": ["r²SCAN single point with electric field gradients (10 atoms, 2,352 k-points): 2.8 min on 4 vCPUs (Intel Xeon).", "r²SCAN single point with electric field gradients on a coarser k-mesh as a check (10 atoms, 1,152 k-points): 85 s on 4 vCPUs (Intel Xeon).", "r²SCAN single point (10 atoms, 576 k-points): 36 s on 4 vCPUs (AMD EPYC).", "Together these used 19 vCPU-minutes."]}}